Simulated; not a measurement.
{"formula": "BaP2TeS8", "space_group": "R-3", "property": "spin–orbit splittings at the band edges", "method": {"name": "r²SCAN with spin–orbit coupling", "program": "dft", "known_error": "In our tests on 11 semiconductors with no atom heavier than tellurium, r²SCAN's split-off energies were typically 5% under the measured ones (in Carrier and Wei, arXiv:cond-mat/0403409), while its gaps are usually too narrow, and its spin splittings have had only one test against measurement (Sakano et al., arXiv:1205.3005)."}, "notes": ["The bands, and so the gap, were made self-consistent with spin–orbit coupling, with no atom moved.", "The crystal has an inversion, which with time reversal keeps every level twofold, so no band's spins are split.", "Coordinates of k are in the reciprocal axes of the conventional cell.", "The remaining notes are on the crystal's structure and ground state.", "The gap in r²SCAN is typically 20 to 30% too narrow, by our tests.", "With spin–orbit coupling a gap in r²SCAN is usually too narrow, so it needn't be nearer the real one than the gap without."], "structure": {"cell": {"a": 6.047, "c": 26.952}, "sites": [["Ba", "3a", 0, 0, 0], ["P", "6c", 0, 0, 0.2498], ["Te", "3b", 0, 0, 0.5], ["S", "6c", 0, 0, 0.3238], ["S", "18f", 0.0059, 0.3626, 0.5597]], "relaxed_in": "r²SCAN", "starting_structure": "a calculated one from the Alexandria database"}, "values": {"r²SCAN_gap_without_the_coupling_eV": 1.47, "r²SCAN_gap_with_the_coupling_eV": 1.31, "valence_top_at": "near k = (0.34, −0.32, 0.67)", "conduction_bottom_at": "zone-boundary point k = (0, 0, 1.5)", "valence_spin_splitting_meV": 0, "valence_spin_splitting_coefficient_α_eV_Å": 0, "conduction_spin_splitting_meV": 0, "conduction_spin_splitting_coefficient_α_eV_Å": 0}, "ground_state": {"method": "r²SCAN", "program": "dft", "energy_above_hull_meV_per_atom": 85, "magnetic_order": "none"}, "notes_on_the_results": {"notes": ["Without the coupling, neither edge is a threefold level that lies clear of the other bands, so no split-off energy is given."]}, "run_times": {"this_property": ["r²SCAN+SOC single point with band energies (12 atoms, 32 k-points, with a search for the band edges over many further k-points): 10 s on 16 vCPUs (AMD EPYC)."]}}